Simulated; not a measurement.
{"formula": "Y2ScIn3Se6", "space_group": "C2/m", "property": "relaxed structure and formation energy", "method": {"name": "r²SCAN+rVV10", "program": "dft", "known_error": "On compounds with a large volume per atom in our tests, it missed measured formation enthalpies by 0.06 eV per atom and volumes by 1.7% on average. Its competing phases and elements may have used any of our builds. Put on one zero, their energies agreed within 0.13 meV per atom in nine of ten, but about one magnetic run in fifty ended in another state."}, "notes": ["A learned potential took the relaxation's first steps, and DFT finished it. No distortion of lower symmetry was looked for, except any that an order of spins or orbitals brings, so the crystal may be unstable against one.", "The hull is built from a list of measured and predicted phases of these elements, in the same method. Most of those were relaxed by a learned potential and then loosely by DFT, which in a few left the potential's cell as it was.", "In our tests the cohesive energies of 22 transition metals missed by 0.4 eV per atom on average, and a compound carries its elements' errors in proportion.", "A label such as In1 counts that element's sites, in the structure's order.", "Our list of phases has no other structure of this formula, so none was compared."], "caution": "Some of these results are doubtful; see the notes after them.", "values": {"formation_energy_eV_per_atom": -1.449, "energy_above_hull_meV_per_atom": 39, "cohesive_energy_eV_per_atom": 4.54, "band_gap_eV": 0.65, "gap_is_direct": false, "least_direct_gap_eV": 1.1, "density_g_per_cm3": 5.33, "volume_Å3_per_atom": 27.0, "magnetic_order": "none", "dimensions_of_bonding": 3, "is_polar": false, "nearest_neighbours_Å": {"Sc–Se": 2.74, "Y–Se": 2.85, "In–Se": 3.21}, "neighbours": {"Y": "6 Se (4 at 2.85 and 2 at 2.87 Å) [YSe₆ octahedron, angles 85 to 93°]", "Sc": "6 Se (4 at 2.74 and 2 at 2.76 Å) [ScSe₆ octahedron]", "In1": "6 Se (4 at 3.21 and 2 at 3.28 Å) [InSe₆ octahedron, angles 74 to 106°]", "In2": "6 Se (4 at 3.21 and 2 at 3.28 Å) [InSe₆ octahedron, angles 74 to 104°]", "Se1": "1 Sc at 2.76 Å, 2 Y at 2.87 Å and 3 In (2 at 3.21 and 1 at 3.28 Å)", "Se2": "1 Sc at 2.74 Å, 2 Y at 2.85 Å and 3 In (2 at 3.21 and 1 at 3.28 Å)"}, "shortest_distances_of_other_pairs_Å": {"In–In": 4.0}, "lowest_mixture_of_other_formulas": [{"formula": "Y2Se3", "space_group": "Fddd", "share_of_atoms": 0.417, "formation_energy_eV_per_atom": -2.192, "structure_is_from": "the Materials Project"}, {"formula": "InSe", "space_group": "R3m", "share_of_atoms": 0.25, "formation_energy_eV_per_atom": -0.654, "structure_is_from": "the Materials Project"}, {"formula": "Sc2Se3", "space_group": "Fddd", "share_of_atoms": 0.208, "formation_energy_eV_per_atom": -1.976, "structure_is_from": "the Materials Project"}, {"formula": "In", "share_of_atoms": 0.125}], "energy_above_that_mixture_meV_per_atom": 39}, "structure": {"cell": {"a": 7, "b": 12.108, "c": 7.991, "beta": 106.92}, "sites": [["Y", "4g", 0, 0.3336, 0], ["Sc", "2a", 0, 0, 0], ["In", "2d", 0, 0.5, 0.5], ["In", "4h", 0, 0.1699, 0.5], ["Se", "4i", 0.251, 0, 0.7898], ["Se", "8j", 0.2286, 0.1601, 0.2053]], "relaxed_in": "r²SCAN+rVV10", "before_relaxation": {"source": "a calculated one from the Alexandria database", "space_group": "C2/m", "cell": {"a": 7.075, "b": 12.241, "c": 8.057, "beta": 106.97}, "sites": [["Y", "4g", 0, 0.3336, 0], ["Sc", "2a", 0, 0, 0], ["In", "2d", 0, 0.5, 0.5], ["In", "4h", 0, 0.1703, 0.5], ["Se", "4i", 0.2512, 0, 0.7911], ["Se", "8j", 0.2283, 0.1601, 0.2046]]}}, "notes_on_the_results": {"notes": ["With a gap as narrow as this crystal's, r²SCAN+rVV10 can put the wrong valley lowest, as it does in Ge.", "Through its 6 Se, Y shares edges with 3 Y, 3 Sc and 6 In, and corners with 6 In. Through its 6 Se, Sc shares edges with 6 Y and 6 In, and corners with 6 In. Through its 6 Se, each In shares edges with 4 Y, 2 Sc and 6 In, and corners with 4 Y and 2 Sc.", "The formation energy is relative to hcp Y (ferromagnetic in r²SCAN+rVV10, unlike the real metal; the moments lower that metal by about 40 meV per Y atom), hcp Sc (ferromagnetic in r²SCAN+rVV10, unlike the real metal; the moments lower that metal by about 40 meV per Sc atom), fcc In and trigonal Se.", "No moments survive from a start with parallel spins.", "The band gap is indirect, from the zone-boundary point k = (0, 0, 0.5) to the zone-boundary point k = (0, 1, 0.5). The least direct gap lies at the zone-boundary point k = (0, 0, 0.5). Here k is in the reciprocal axes of the conventional cell.", "At its size, the gap in r²SCAN+rVV10 is typically 20 to 40% too narrow, by our tests, and can be under half the real one."]}, "run_times": {"relaxation_and_ground_state": ["The learned potential PET-MAD, first guess at the structure, which DFT may not use (12 atoms): 10 s on 4 vCPUs (AMD EPYC).", "r²SCAN+rVV10 single point (12 atoms, 30 k-points, spin-polarised): 22 s on 4 vCPUs (AMD EPYC).", "r²SCAN+rVV10 relaxation, 2 runs (12 atoms): 12 s (108 k-points, 2 steps) and 16 s (63 k-points, 6 steps) on 16 vCPUs (AMD EPYC).", "r²SCAN+rVV10 single point with band energies, 2 runs (12 atoms, 84 k-points): 11 s (bands at 53 k-points) and 18 s (bands at 136 k-points) on 16 vCPUs (AMD EPYC).", "Together these used 17 vCPU-minutes."]}}